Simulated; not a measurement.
{"series": "The antiphase boundary on (1 1 0) in zinc-blende ZnSe, by normal strain", "what_changes": "the normal strain", "about": "These values are gathered from the members' own records, and the series may have further members that aren't given here. A pair of members is compared in the methods that have both. The methods disagree on it if two put it in opposite orders, each by more than any stated margin, and it's otherwise too close to tell if one is within that margin. Signs are counted likewise. A percentage is null where the mean size is within the margin. Agreement between methods doesn't show that they're right.", "quantities": [{"quantity": "the fault's energy, in mJ/m²", "methods_and_checks": [{"for": ["−3% of normal strain", "+3% of normal strain"], "about": "r²SCAN relaxed a member in our DFT code, with plane waves and PAW, and any other functional is a single point on that structure, scaled to its own volume but for HSE06 and TASK. The strain lies along the normal, with the plane's lattice held, and the crystal free to shear. Every functional's energy is at r²SCAN's constant normal stress, and counts the work done against that, which is most of the strain's effect, so their agreement on it says little. Boundaries of this sort haven't been checked against measurements. The effect of strain or of carriers hasn't been checked against measurements."}, {"for": ["none"], "about": "r²SCAN relaxed a member in our DFT code, with plane waves and PAW, and any other functional is a single point on that structure, scaled to its own volume but for HSE06 and TASK. Boundaries of this sort haven't been checked against measurements."}], "members": [{"member": "−3% of normal strain", "note": "This boundary is only metastable. ", "r2SCAN": 1991.0, "HSE06": 2037.0, "PBEsol": 1799.0, "LDA": 1858.0}, {"member": "none", "note": "This boundary is only metastable. ", "r2SCAN": 1940.0, "HSE06": 1985.0, "PBEsol": 1755.0, "LDA": 1817.0}, {"member": "+3% of normal strain", "note": "This boundary is only metastable. ", "r2SCAN": 1887.0, "HSE06": 1929.0, "PBEsol": 1707.0, "LDA": 1774.0, "r2SCAN in VASP": 1896.0}], "agreement": {"margin": 2.0, "all methods": {"on_each_member's_sign": {"agree": 3, "disagree": 0}, "on_each_pair's_order": {"agree": 3, "disagree": 0}}, "HSE06 against r2SCAN": {"on_each_member's_sign": {"agree": 3, "disagree": 0}, "on_each_pair's_order": {"agree": 3, "disagree": 0}, "mean_difference": 44.3, "mean_absolute_difference_as_percent_of_the_mean_size": 2.3, "mean_absolute_difference_in_changes_between_members_as_percent_of_their_mean_size": 3.8}, "PBEsol against r2SCAN": {"on_each_member's_sign": {"agree": 3, "disagree": 0}, "on_each_pair's_order": {"agree": 3, "disagree": 0}, "mean_difference": -186.0, "mean_absolute_difference_as_percent_of_the_mean_size": 9.6, "mean_absolute_difference_in_changes_between_members_as_percent_of_their_mean_size": 11.5}, "LDA against r2SCAN": {"on_each_member's_sign": {"agree": 3, "disagree": 0}, "on_each_pair's_order": {"agree": 3, "disagree": 0}, "mean_difference": -123.0, "mean_absolute_difference_as_percent_of_the_mean_size": 6.3, "mean_absolute_difference_in_changes_between_members_as_percent_of_their_mean_size": 19.2}}}, {"quantity": "the narrowing of the gap in the repeated cell, in eV", "methods_and_checks": [{"for": ["−3% of normal strain", "+3% of normal strain"], "about": "Repeating the fault confines an edge that it doesn't bind, which lessens a narrowing or makes it negative. A lone fault has no such part. r²SCAN relaxed a member in our DFT code, with plane waves and PAW, and any other functional is a single point on that structure, scaled to its own volume but for HSE06 and TASK. Against 12 measured falls of an exciton's energy at stacking faults, HSE06's narrowing had a median error of 23% (0.03 eV). It was within 15% for six of seven faults in 4H-SiC and 78% too large for the (4,1) fault, and 31 to 52% too small in GaN, ZnO and GaAs. Other boundaries' levels weren't checked. Cells half as long again moved five narrowings by 0.02 eV (14%) on average, and more than doubled 3C-SiC's, which is polar. The effect of strain or of carriers hasn't been checked against measurements."}, {"for": ["none"], "about": "Repeating the fault confines an edge that it doesn't bind, which lessens a narrowing or makes it negative. A lone fault has no such part. r²SCAN relaxed a member in our DFT code, with plane waves and PAW, and any other functional is a single point on that structure, scaled to its own volume but for HSE06 and TASK. Against 12 measured falls of an exciton's energy at stacking faults, HSE06's narrowing had a median error of 23% (0.03 eV). It was within 15% for six of seven faults in 4H-SiC and 78% too large for the (4,1) fault, and 31 to 52% too small in GaN, ZnO and GaAs. Other boundaries' levels weren't checked. Cells half as long again moved five narrowings by 0.02 eV (14%) on average, and more than doubled 3C-SiC's, which is polar."}], "members": [{"member": "−3% of normal strain", "note": "This boundary is only metastable. ", "HSE06": 1.097, "r2SCAN": 0.973, "TASK": 1.572}, {"member": "none", "note": "This boundary is only metastable. ", "HSE06": 1.19, "r2SCAN": 1.064, "TASK": 1.686}, {"member": "+3% of normal strain", "note": "This boundary is only metastable. ", "HSE06": 1.114, "r2SCAN": 1.002, "TASK": 1.555}], "agreement": {"margin": 0.01, "all methods": {"on_each_member's_sign": {"agree": 3, "disagree": 0}, "on_each_pair's_order": {"agree": 2, "disagree": 1}}, "r2SCAN against HSE06": {"on_each_member's_sign": {"agree": 3, "disagree": 0}, "on_each_pair's_order": {"agree": 3, "disagree": 0}, "mean_difference": -0.121, "mean_absolute_difference_as_percent_of_the_mean_size": 10.6, "mean_absolute_difference_in_changes_between_members_as_percent_of_their_mean_size": 15.1}, "TASK against HSE06": {"on_each_member's_sign": {"agree": 3, "disagree": 0}, "on_each_pair's_order": {"agree": 2, "disagree": 1}, "mean_difference": 0.471, "mean_absolute_difference_as_percent_of_the_mean_size": 41.5, "mean_absolute_difference_in_changes_between_members_as_percent_of_their_mean_size": 59.1}}}]}